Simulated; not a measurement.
{"formula": "Cd12Ge17B8O58", "space_group": "P-4", "property": "relaxed structure and ground state", "method": {"name": "r²SCAN+D4", "program": "dft", "in_general": "The crystal is relaxed with density functional theory in a plane-wave PAW code, using r²SCAN+D4, with spin. That is r²SCAN, a meta-GGA functional, with the D4 correction for dispersion forces. DFT starts from a learned potential's guess (PET-MAD or PET-OMat) where that lies near the starting structure, and from the starting structure too where the guess goes far. A few collinear magnetic orders are tried wherever a moment survives, and the relaxation keeps the starting symmetry unless such an order lowers it. All this is at 0 K, for perfectly ordered crystals, without zero-point energy, spin–orbit coupling or a Hubbard U. D4 adds an attraction between pairs of atoms, whose strength goes by their elements, their numbers of neighbours and their estimated charges, and a term for triples. For many elements the pairs' strength can change abruptly with the number of neighbours, which put steps of up to 40 meV per atom in the energies of their measured crystals as we scaled the cells. Such steps turned up with Be, Na, Mg, K, Ca, Cr, Mn, Fe, Co, Ni, Rb, Sr, Tc, Ru, Pd, In, Sn, Cs, Ba, Eu, Re, Os, Tl and Pb, though seldom with some of them. Smaller ones, of up to about 7 meV per atom, also turned up with some of the other elements, most often Mo and W."}, "structure": {"cell": {"a": 14.926, "c": 4.693}, "sites": [["Cd", "4h", 0.0104, 0.325, 0.4856], ["Cd", "4h", 0.1068, 0.8534, 0.4889], ["Cd", "4h", 0.2467, 0.6385, 0.4974], ["Ge", "1a", 0, 0, 0], ["Ge", "4h", 0.1042, 0.5139, 1.0007], ["Ge", "4h", 0.1915, 0.2832, 0.0008], ["Ge", "4h", 0.2166, 0.4228, 0.4989], ["Ge", "4h", 0.3553, 0.4629, 0.993], ["B", "4h", 0.0273, 0.185, 0.96], ["B", "4h", 0.1186, 0.7079, 0.9727], ["O", "2g", 0, 0.5, 0.1799], ["O", "4h", 0.0219, 0.0951, 0.7973], ["O", "4h", 0.0345, 0.1786, 0.2561], ["O", "4h", 0.0506, 0.7666, 0.8477], ["O", "4h", 0.1017, 0.618, 0.8293], ["O", "4h", 0.1068, 0.2279, 0.8132], ["O", "4h", 0.1124, 0.4328, 0.7313], ["O", "4h", 0.122, 0.7066, 0.2727], ["O", "4h", 0.1426, 0.3495, 0.267], ["O", "4h", 0.1863, 0.5201, 0.2681], ["O", "4h", 0.2053, 0.7382, 0.8332], ["O", "4h", 0.2571, 0.3294, 0.7287], ["O", "4h", 0.2811, 0.5036, 0.7288], ["O", "4h", 0.313, 0.394, 0.2633], ["O", "4h", 0.3994, 0.5584, 0.1659]], "relaxed_in": "r²SCAN+D4", "starting_structure": "a measured one from the Crystallography Open Database", "before_relaxation": {"space_group": "P-4", "cell": {"a": 14.928, "c": 4.697}, "sites": [["Cd", "4h", 0.0108, 0.3253, 0.4838], ["Cd", "4h", 0.1064, 0.8537, 0.4898], ["Cd", "4h", 0.2461, 0.6383, 0.4972], ["Ge", "1a", 0, 0, 0], ["Ge", "4h", 0.1045, 0.5136, 0.9999], ["Ge", "4h", 0.192, 0.2827, 0.0009], ["Ge", "4h", 0.2168, 0.4223, 0.4981], ["Ge", "4h", 0.3553, 0.4624, 0.9927], ["B", "4h", 0.0276, 0.1849, 0.9626], ["B", "4h", 0.118, 0.7074, 0.9736], ["O", "2g", 0, 0.5, 0.1767], ["O", "4h", 0.0213, 0.0948, 0.7983], ["O", "4h", 0.0342, 0.1784, 0.2575], ["O", "4h", 0.0495, 0.7655, 0.8474], ["O", "4h", 0.1024, 0.6172, 0.8295], ["O", "4h", 0.1074, 0.2267, 0.8151], ["O", "4h", 0.1132, 0.4326, 0.7297], ["O", "4h", 0.1213, 0.706, 0.2741], ["O", "4h", 0.1432, 0.3491, 0.2665], ["O", "4h", 0.1862, 0.5193, 0.2697], ["O", "4h", 0.2052, 0.7373, 0.8346], ["O", "4h", 0.257, 0.3288, 0.7271], ["O", "4h", 0.2814, 0.5031, 0.7265], ["O", "4h", 0.3128, 0.394, 0.2634], ["O", "4h", 0.3988, 0.5584, 0.1622]]}}, "values": {"volume_Å3_per_atom": 11.01, "density_g_per_cm3": 5.71, "formation_energy_eV_per_atom": -1.93, "band_gap_eV": 2.72, "least_direct_gap_eV": 2.92, "magnetic_order": "none"}, "measured": ["The calculation began from the structure of COD 4326212 (Xu et al., Inorganic Chemistry, 2011, doi:10.1021/ic2008254)."], "notes_on_the_results": {"notes": ["Relaxed Cd₁₂Ge₁₇B₈O₅₈: space group P-4, 95 atoms in the primitive cell, 11.01 Å³ per atom, 5.71 g/cm³", "Neighbours: Cd1 has 8 O (7 at 2.25 to 2.56 and 1 at 2.98 Å) [1 more O at 3.41 Å]. Cd2 has 8 O at 2.28 to 2.78 Å. Cd3 has 7 O at 2.25 to 2.68 Å [1 more O at 3.01 Å]. Ge1, Ge2, Ge3 and Ge5 have 4 O at 1.74 to 1.78 Å [GeO₄ tetrahedron, angles 103 to 122°]. Ge4 has 6 O at 1.86 to 1.91 Å [GeO₆ octahedron, angles 84 to 95°]. B1 and B2 have 4 O at 1.40 to 1.55 Å. O1 has 2 Ge at 1.78 Å (124° apart) and 2 Cd at 2.98 Å. O2, O5 and O6 have 1 B at 1.51 to 1.55 Å, 1 Ge at 1.74 to 1.75 Å (B–O–Ge 117 to 125°) and 2 Cd at 2.30 to 2.68 Å. O3 and O8 have 1 B at 1.40 to 1.41 Å and 3 Cd at 2.26 to 2.46 Å. O4 has 2 B at 1.46 and 1.47 Å (134° apart) and 2 Cd at 2.28 and 2.36 Å. O7, O9, O10, O12 and O13 have 2 Ge at 1.75 to 1.91 Å (120 to 123° apart) and 1 Cd at 2.25 to 2.50 Å. O11 has 1 B at 1.52 Å, 1 Ge at 1.75 Å (B–O–Ge 124°) and 2 Cd at 2.25 and 2.78 Å. O14 has 2 Ge at 1.75 and 1.87 Å (125° apart) and 1 Cd at 2.57 Å. O15 has 2 Ge at 1.76 and 1.77 Å (126° apart). The shortest Cd–B distance is 3.00 Å, Ge–Ge 3.14 Å, Cd–Cd 3.19 Å and Cd–Ge 3.25 Å.", "Formation energy: −1.930 eV per atom, from hcp Cd (space group P6_3/mmc), Ge (space group Fd-3m), α-rhombohedral B (space group R-3m) and O₂ molecules.", "Magnetism: no moments survive from a start with parallel spins.", "Band gap (r²SCAN+D4): 2.72 eV, indirect, from R to Γ. The least direct gap is 2.92 eV, at Γ."]}, "run_times": {"this_calculation": ["The learned potential PET-MAD, first guess at the structure, which DFT may not use (95 atoms): 30 s on 4 vCPUs (Intel Xeon).", "r²SCAN+D4 single point, 2 runs (95 atoms): 65 s (12 k-points, spin-polarised) and 2.6 min (40 k-points) on 16 vCPUs (Intel Xeon).", "r²SCAN+D4 relaxation (95 atoms, 12 k-points, 6 steps): 95 s on 16 vCPUs (AMD EPYC).", "r²SCAN+D4 single point with band energies, 3 runs (95 atoms, 12 k-points): from 47 s (bands at 9 k-points) to 2.7 min (bands at 54 k-points) on 16 vCPUs, summing to 5.6 min.", "Together these used 2.9 vCPU-hours."]}}